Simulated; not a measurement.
{"formula": "DyFeB4", "space_group": "Pbam", "property": "orbital make-up of the electronic states", "method": {"name": "r²SCAN, with Löwdin's projections of the states", "program": "our DFT code", "known_error": "In our tests on 61 crystals, our DFT code and VASP agreed within 0.05 eV on a centre and 1 point on a share nine times in ten, but another choice of orbitals often changes a share by 10 to 60% of itself, and typically moves a centre by 0.1 eV, or by 0.3 for an early metal's d and 0.7 for a metal's p."}, "notes": ["Our DFT code projects the states on free atoms' orbitals, made orthogonal by Löwdin's method, and our own script averages over energy, so counts and shares are approximate.", "A shell's centre is the mean energy of the middle 80% of its filled states, over all its element's atoms, and its marks are the means around their 10% and 90% points. Its count includes its share of the bonds, so a formally empty shell has one too.", "Energies are from the Fermi level, and states are counted down to −12 eV, or −17 for Dy 5d and B 2p. A shell may have gaps between its marks, so its centre is a mean and needn't be a level. Weight in a distant band can pull a mark far out, and the centre too.", "Densities of states are of both spins, and are converged to about 5%, except beside narrow peaks and in dips. Those at the Fermi level are averaged over about 0.1 eV, so beside a steep edge they take in its tail.", "The rest of the states lies in shells that aren't named, such as most elements' outer s, or in no orbital, as between the atoms. Most metals' empty p shells aren't projected on, so their neighbours' counts and shares take in part of that weight.", "The d shell of Dy is wide enough to take in part of the neighbours' states, so its weight in the filled states and at the Fermi level can be too high.", "The remaining notes are on the crystal's structure and ground state.", "Dy is calculated as trivalent, with its 4f electrons held in the core, so their moment and levels are left out. Its PAW file is pslibrary's, regenerated with an added f projector that was set by agreement with VASP.", "r²SCAN can give a metal moments that are too large, or that the real one lacks, and can choose the wrong order."], "caution": "The crystal's structure or ground state is in some doubt; see the notes after the results.", "structure": {"cell": {"a": 5.886, "b": 11.391, "c": 3.413}, "sites": [["Dy", "4g", 0.1267, 0.1499, 0], ["Fe", "4g", 0.1277, 0.4153, 0], ["B", "4h", 0.0229, 0.6908, 0.5], ["B", "4h", 0.1125, 0.5466, 0.5], ["B", "4h", 0.1393, 0.9675, 0.5], ["B", "4h", 0.2189, 0.8164, 0.5]], "relaxed_in": "r²SCAN", "starting_structure": "a calculated one from the Materials Project"}, "values": {"filled_shells": {"Dy 5d": {"electrons_per_atom": 2.1, "centre_eV": -4.31, "lower_mark_eV": -9.8, "upper_mark_eV": -1.3}, "Fe 3d": {"electrons_per_atom": 6.7, "centre_eV": -2.52, "lower_mark_eV": -5.1, "upper_mark_eV": -0.7}, "B 2p": {"electrons_per_atom": 2.5, "centre_eV": -4.55, "lower_mark_eV": -9.4, "upper_mark_eV": -1.7}}, "states_at_the_fermi_level_per_eV_per_atom": 0.2, "mean_states_per_eV_per_atom_in_ranges_from_the_fermi_level": {"−1.5 to 0 eV": 0.31, "−0.3 to 0 eV": 0.23, "0 to 0.3 eV": 0.17, "0 to 1.5 eV": 0.33}, "shares_at_the_fermi_level_percent": {"Fe 3d": 51, "B 2p": 33, "Dy 5d": 13, "the rest": 4}, "states_at_the_fermi_level_per_eV_per_atom_of_its_element": {"Dy 5d": 0.15, "Fe 3d": 0.6, "B 2p": 0.097}}, "ground_state": {"method": "r²SCAN", "program": "our DFT code", "energy_above_hull_meV_per_atom": 0, "magnetic_order_without_4f_moments": "antiferromagnetic", "kind_of_order_is_decided_in_this_method": false}, "notes_on_the_results": {"notes": ["Within 1.5 eV of the Fermi level the density of states, per eV and atom and averaged over about 0.1 eV, is highest (0.51) at +0.55 eV. Within 1.5 eV of the Fermi level it is lowest (0.15) at +0.20 eV.", "The remaining notes are on the crystal's structure and ground state.", "The magnetic order is undecided, since the lowest states are too close to rank with confidence."]}, "run_times": {"this_property": ["Our DFT code, r²SCAN single point with density of states (24 atoms, 180 k-points, 1,254-point k-mesh for the density of states, spin-polarised): 2.2 min on 16 vCPUs (AMD EPYC)."]}}